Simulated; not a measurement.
{"formula": "C8H4BrN2OTl", "space_group": "P2_1/c", "property": "orbital make-up of the electronic states", "method": {"name": "r²SCAN+rVV10, with Löwdin's projections of the states", "program": "our DFT code", "known_error": "In our tests on 61 crystals, our DFT code and VASP agreed within 0.05 eV on a centre and 1 point on a share nine times in ten, but another choice of orbitals often changes a share by 10 to 60% of itself, and typically moves a centre by 0.1 eV, or by 0.3 for an early metal's d and 0.7 for a metal's p."}, "notes": ["Our DFT code projects the states on free atoms' orbitals, made orthogonal by Löwdin's method, and our own script averages over energy, so counts and shares are approximate.", "A shell's centre is the mean energy of the middle 80% of its filled states, over all its element's atoms, and its marks are the means around their 10% and 90% points. Its count includes its share of the bonds, so a formally empty shell has one too.", "Energies are from the valence-band top, and states are counted down to −12 eV, or −17 for Tl 6s. A shell may have gaps between its marks, so its centre is a mean and needn't be a level. Weight in a distant band can pull a mark far out, and the centre too.", "The shares of the highest filled and the lowest empty state are means over any states that are degenerate with them. Those within 0.3 eV can differ, since a flatter band nearby can outweigh that state.", "The rest of the states lies in shells that aren't named, such as most elements' outer s, or in no orbital, as between the atoms.", "These states are calculated without spin–orbit coupling, which would split Br 4p and Tl 6p.", "The remaining notes are on the crystal's structure and ground state.", "The gap in r²SCAN+rVV10 is typically 20 to 30% too narrow, by our tests."], "caution": "Some of these results are doubtful; see the notes after them.", "structure": {"cell": {"a": 13.035, "b": 3.978, "c": 20.988, "beta": 126.64}, "sites": [["Tl", "4e", 0.1558, 0.2038, 0.1061], ["C", "4e", 0.149, 0.0195, 0.8176], ["C", "4e", 0.1638, 0.1951, 0.4286], ["C", "4e", 0.2052, 0.5941, 0.2826], ["C", "4e", 0.2208, 0.1942, 0.8898], ["C", "4e", 0.2326, 0.5231, 0.9957], ["C", "4e", 0.3345, 0.967, 0.8203], ["C", "4e", 0.3504, 0.2529, 0.9259], ["C", "4e", 0.4079, 0.1402, 0.8916], ["O", "4e", 0.0133, 0.2167, 0.4488], ["N", "4e", 0.0532, 0.1878, 0.9067], ["N", "4e", 0.2823, 0.7003, 0.0504], ["H", "4e", 0.0488, 0.531, 0.2895], ["H", "4e", 0.1484, 0.7334, 0.2273], ["H", "4e", 0.4074, 0.1154, 0.4823], ["H", "4e", 0.5083, 0.1846, 0.9196], ["Br", "4e", 0.4147, 0.6962, 0.2749]], "relaxed_in": "r²SCAN+rVV10", "starting_structure": "a measured one from the Crystallography Open Database"}, "values": {"filled_shells": {"Tl 6s": {"electrons_per_atom": 1.9, "centre_eV": -3.2, "lower_mark_eV": -5.9, "upper_mark_eV": -1.0}, "Tl 6p": {"electrons_per_atom": 0.6, "centre_eV": -3.25, "lower_mark_eV": -7.1, "upper_mark_eV": -0.1}, "C 2p": {"electrons_per_atom": 2.6, "centre_eV": -5.01, "lower_mark_eV": -9.5, "upper_mark_eV": -1.3}, "O 2p": {"electrons_per_atom": 4.5, "centre_eV": -3.49, "lower_mark_eV": -7.7, "upper_mark_eV": -0.1}, "N 2p": {"electrons_per_atom": 3.2, "centre_eV": -4.16, "lower_mark_eV": -6.8, "upper_mark_eV": -1.0}, "H 1s": {"electrons_per_atom": 0.7, "centre_eV": -6.19, "lower_mark_eV": -10.1, "upper_mark_eV": -3.6}, "Br 4p": {"electrons_per_atom": 5.0, "centre_eV": -2.74, "lower_mark_eV": -5.9, "upper_mark_eV": -1.3}}, "shares_within_0.3_eV_of_the_valence_band_top_percent": {"O 2p": 36, "C 2p": 29, "N 2p": 15, "Br 4p": 6, "Tl 6s": 6, "Tl 6p": 4, "the rest": 4}, "shares_within_0.3_eV_of_the_conduction_band_bottom_percent": {"N 2p": 46, "C 2p": 33, "O 2p": 10, "Tl 6p": 5, "Br 4p": 1, "the rest": 3}, "shares_of_the_highest_filled_state_percent": {"O 2p": 33, "C 2p": 28, "N 2p": 12, "Tl 6s": 11, "Br 4p": 10, "Tl 6p": 5, "the rest": 2}, "shares_of_the_lowest_empty_state_percent": {"N 2p": 50, "C 2p": 32, "O 2p": 10, "Tl 6p": 5, "Br 4p": 1, "the rest": 3}}, "ground_state": {"method": "r²SCAN+rVV10", "program": "our DFT code", "energy_above_hull_meV_per_atom": 451, "magnetic_order": "none"}, "notes_on_the_results": {"notes": ["What a shell has below the lowest energy that is counted, as in the 2s bands of N, O and F, is left out, so its count can be short. That limit may run through a band here, so the marks and centres of H 1s may depend on it."]}, "run_times": {"this_property": ["Our DFT code, r²SCAN+rVV10 single point with density of states (68 atoms, 63 k-points, 280-point k-mesh for the density of states): 2.8 min on 16 vCPUs (AMD EPYC)."]}}